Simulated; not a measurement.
{"formula": "Ru2MnSi", "space_group": "Fm-3m", "property": "relaxed structure and ground state", "method": {"name": "PBEsol", "program": "VASP 6.6.1", "in_general": "The crystal is relaxed with density functional theory in VASP, a plane-wave PAW code, using PBEsol, a GGA functional, with spin. DFT starts from a learned potential's guess (PET-MAD or PET-OMat) where that lies near the starting structure, and from the starting structure too where the guess goes far. A few collinear magnetic orders are tried wherever a moment survives, and the relaxation keeps the starting symmetry unless such an order lowers it. All this is at 0 K, for perfectly ordered crystals, without zero-point energy, spin–orbit coupling, a Hubbard U or long-range dispersion forces. VASP gives the energies, forces and stresses, and our own optimiser moves the atoms and the cell, with the stress corrected for the finite cutoff."}, "structure": {"cell": {"a": 5.846}, "sites": [["Ru", "8c", 0.25, 0.25, 0.25], ["Mn", "4a", 0, 0, 0], ["Si", "4b", 0.5, 0.5, 0.5]], "relaxed_in": "PBEsol", "starting_structure": "a calculated one from the Materials Cloud three-dimensional crystals database, as copied in the data set Massive Atomic Diversity", "before_relaxation": {"space_group": "Fm-3m", "cell": {"a": 5.844}, "sites": [["Ru", "8c", 0.25, 0.25, 0.25], ["Mn", "4a", 0, 0, 0], ["Si", "4b", 0.5, 0.5, 0.5]]}}, "values": {"volume_Å3_per_atom": 12.49, "density_g_per_cm3": 9.48, "formation_energy_eV_per_atom": -0.451, "band_gap_eV": 0.0, "magnetic_order": "antiferromagnetic", "net_spin_moment_μB_per_formula_unit": 0.0, "largest_atomic_spin_moment_μB": 2.85}, "notes_on_the_results": {"notes": ["Relaxed Ru₂MnSi: space group Fm-3m, 4 atoms in the primitive cell, 12.49 Å³ per atom, 9.48 g/cm³", "Neighbours: Ru has 4 Mn at 2.53 Å, 4 Si at 2.53 Å and 6 Ru at 2.92 Å. Mn has 8 Ru at 2.53 Å and 6 Si at 2.92 Å. Si has 8 Ru at 2.53 Å and 6 Mn at 2.92 Å.", "Formation energy: −0.451 eV per atom, from hcp Ru (space group P6_3/mmc), α-Mn (space group I-43m, taken as ferrimagnetic, unlike the real metal) and Si (space group Fd-3m).", "Magnetism: antiferromagnetic, with no net moment. Spins are opposed in half of the Mn–Mn pairs at 4.13 Å and in all at 5.85 Å. The spins form alternating (111) layers, 3.4 Å apart. The moments within atomic spheres, whose radii are about 0.4 of each atom's shortest bond and so grow with it, are Ru ±0.08, Mn ±2.85 μB.", "This is the lowest state found from five collinear starts. On the structure relaxed from parallel spins, rougher runs with fewer k-points give the states these energies in meV per Mn, by the share of Mn–Mn pairs that are opposed: this order (half at 4.13 Å and all at 5.85 Å), −38; parallel, 0; 2/3 at 4.13 Å and none at 5.85 Å, +53; 2/3 at 4.13 Å and 1/3 at 5.85 Å, +68. With each relaxed and with the full k-points, this state lies 37 meV per Mn below parallel spins. The list leaves out the state without moments, which lies at +959.", "Band gap (PBEsol): none, so it is a metal. The density of states at the Fermi level, averaged over about 0.1 eV, is 0.60 per eV per atom."]}, "run_times": {"this_calculation": ["VASP, PBEsol single point, 7 runs: from 9 s (4 atoms, 8×8×8 k-mesh, light settings) to 1.8 min (8 atoms, 500 k-points, spin-polarised) on 16 vCPUs, summing to 5.5 min.", "VASP, PBEsol single point (16 atoms, 128 k-points, spin-polarised, light settings): 2.1 min on 32 vCPUs (AMD EPYC).", "The learned potential PET-OMat, finite-difference Hessian to precondition DFT's relaxation, 4 runs: from 6 s (4 atoms) to 8 s (8 atoms) on 4 vCPUs (Intel Xeon), summing to 28 s.", "VASP, PBEsol relaxation, 4 runs (spin-polarised): from 45 s (4 atoms, 7×7×7 k-mesh, 3 steps) to 5.3 min (8 atoms, 500 k-points, 3 steps) on 16 vCPUs, summing to 12 min.", "VASP, PBEsol single point with band energies (8 atoms, 500 k-points, bands at 150 k-points, spin-polarised): 3.0 min on 16 vCPUs (Intel Xeon).", "Together these used 6.5 vCPU-hours."]}}